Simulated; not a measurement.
{"formula": "Sr2CuZn4Si3", "space_group": "P-4m2", "property": "electric field gradients and quadrupole couplings", "method": {"name": "r²SCAN", "program": "dft", "known_error": "In our tests on 74 crystals, 83 quadrupole couplings of various elements lay typically 10% from the measured ones, and within 25% four times in five, though small ones can be far off."}, "notes": ["The gradients are for atoms at rest. Vzz is the tensor's principal value of largest size. A coupling is the size of eQVzz/h, for the isotope's tabulated quadrupole moment Q (Stone, IAEA, INDC(NDS)-0833, 2021). A site's number counts its element's sites in the structure's order."], "caution": "Some of these results are doubtful; see the notes after them.", "values": {"sites": {"Sr": {"Vzz_1e21_V_per_m2": -2.7, "asymmetry": 0.83, "isotope": "87Sr", "quadrupole_coupling_size_MHz": 19.9, "highest_NQR_line_MHz": 3.13}, "Cu": {"Vzz_1e21_V_per_m2": -0.96, "asymmetry": 0.0, "Vzz_axis": "along c", "isotope": "63Cu", "quadrupole_coupling_size_MHz": 5.09, "highest_NQR_line_MHz": 2.54}, "Zn1": {"Vzz_1e21_V_per_m2": -2.68, "asymmetry": 0.0, "isotope": "67Zn", "quadrupole_coupling_size_MHz": 7.91, "highest_NQR_line_MHz": 2.37}, "Zn2": {"Vzz_1e21_V_per_m2": -2.57, "asymmetry": 0.0, "isotope": "67Zn", "quadrupole_coupling_size_MHz": 7.59, "highest_NQR_line_MHz": 2.28}, "Zn3": {"Vzz_1e21_V_per_m2": -1.54, "asymmetry": 0.89, "isotope": "67Zn", "quadrupole_coupling_size_MHz": 4.55, "highest_NQR_line_MHz": 1.22}, "Si1": {"Vzz_1e21_V_per_m2": -3.57, "asymmetry": 0.0}, "Si2": {"Vzz_1e21_V_per_m2": 0.35, "asymmetry": 0.22}}}, "structure": {"cell": {"a": 4.201, "c": 10.588}, "sites": [["Sr", "2g", 0, 0.5, 0.2501], ["Cu", "1a", 0, 0, 0], ["Zn", "1c", 0.5, 0.5, 0.5], ["Zn", "1d", 0, 0, 0.5], ["Zn", "2g", 0, 0.5, 0.8714], ["Si", "1b", 0.5, 0.5, 0], ["Si", "2g", 0, 0.5, 0.6353]], "relaxed_in": "r²SCAN", "starting_structure": "a calculated one from the Alexandria database"}, "ground_state": {"method": "r²SCAN", "program": "dft", "energy_above_hull_meV_per_atom": 69, "magnetic_order": "none"}, "notes_on_the_results": {"notes": ["At Cu, a coarser mesh of k-points changes the gradient by 7%.", "By Löwdin's projections, Cu's d orbitals hold 9.78 electrons, and dxy + dx²−y² − (dxz + dyz)/2 − dz² is 0.00, with z along the axis of Vzz. These counts move charge from anions to cations, so they compare only between sites with like neighbours, and to about 0.03 electron. A positive imbalance makes Vzz more positive, but uneven p orbitals, which aren't counted, often outweigh it.", "At Sr, Zn1, Zn2, Zn3, Si1 and Si2, a coarser mesh of k-points may change the gradient by up to a quarter, or by 0.04 × 10²¹ V/m² where it is small.", "Where the asymmetry is near 1, Vzz's sign and axis say little."]}, "run_times": {"this_property": ["r²SCAN single point with electric field gradients (10 atoms, 2,250 k-points): 31 s on 16 vCPUs (AMD EPYC).", "r²SCAN single point with electric field gradients (10 atoms, 968 k-points): 42 s on 4 vCPUs (AMD EPYC).", "r²SCAN single point (10 atoms, 486 k-points): 32 s on 4 vCPUs (AMD EPYC).", "Together these used 13 vCPU-minutes."]}}